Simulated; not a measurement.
{"formula": "FeMoTe2", "space_group": "P3m1", "property": "band gap", "method": {"name": "HSE06, without phonons or spin–orbit coupling", "program": "dft", "known_error": "In our tests on 44 magnetic insulators of 3d metals, HSE06 missed the measured gap, mostly an edge of absorption, by 0.7 eV on average, and was usually too wide."}, "notes": ["Whether the gap is direct is judged in the zone of the magnetic cell, which is twice as large as the crystal's primitive cell and folds its bands.", "Spin–orbit coupling, which is left out, may narrow or close this gap.", "In our tests on 257 tellurides, it took 0.2 eV off the gap in the median, and up to 0.6.", "HSE06 can open a false gap in a magnetic chalcogenide, pnictide or intermetallic compound of V, Cr, Fe, Co or Ni that is really a metal, or make a real gap far too wide: in one of our tests three times the measured one.", "HSE06 with spin–orbit coupling isn't set up here for magnets.", "The remaining notes are on the crystal's structure and ground state.", "r²SCAN's large moments can open a gap in a chalcogenide or pnictide of Fe, Co or Ni that is really a metal, as FeSe is, though a real gap may also be over twice as wide.", "r²SCAN+rVV10 can choose the wrong magnetic order, or give one to a crystal that really has none.", "r²SCAN puts the magnetic metals Cr, Fe and Co too low in energy beside many of their compounds, so this crystal's energy above the hull may be too high."], "caution": "Some of these results are doubtful; see the notes after them.", "structure": {"cell": {"a": 3.934, "c": 6.931}, "sites": [["Fe", "1a", 0, 0, 0], ["Mo", "1b", "1/3", "2/3", 0.117], ["Te", "1a", 0, 0, 0.3609], ["Te", "1c", "2/3", "1/3", 0.8295]], "relaxed_in": "r²SCAN+rVV10", "starting_structure": "a calculated one from the Alexandria database"}, "values": {"band_gap_eV": 0.13, "gap_type": "indirect", "least_direct_gap_eV": 0.68, "band_gap_with_spin_orbit_eV": null}, "ground_state": {"method": "r²SCAN+rVV10", "program": "dft", "energy_above_hull_meV_per_atom": 174, "band_gap_eV": 0.09, "band_gap_with_spin_orbit_eV": 0.0, "magnetic_order": "antiferromagnetic"}, "notes_on_the_results": {"notes": ["The moments change markedly in HSE06: one on Fe is 2.36 μB, against 1.41 μB in r²SCAN+rVV10.", "The remaining notes are on the crystal's structure and ground state.", "In its magnetic order, a distortion strains the crystal by up to 0.9% and shifts atoms by up to 0.02 Å, which is averaged out in the structure that is given."]}, "run_times": {"this_property": ["HSE06 single point with band energies, 2 runs (8 atoms, 48 k-points, spin-polarised): 48 s (bands at 5 k-points) and 81 s (bands at 8 k-points) on 16 vCPUs.", "PBEsol+U single point, 4 runs (8 atoms, 18 k-points, spin-polarised): 5 to 8 s each on 4 vCPUs (Intel Xeon), summing to 27 s.", "PBEsol+U search for the lowest filling of the orbitals (8 atoms, 18 k-points, spin-polarised, light settings): 40 s on 4 vCPUs (Intel Xeon).", "HSE06 single point (8 atoms, 48 k-points, spin-polarised): 31 s on 16 vCPUs (Intel Xeon).", "Together these used 47 vCPU-minutes."]}}